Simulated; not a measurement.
{"formula": "Bi2NiO6", "space_group": "Pnnm", "property": "Bader charges", "method": {"name": "r²SCAN+U (U = 2.4 eV on Ni), with Bader's analysis of the density", "program": "our DFT code", "known_error": "In our tests on over 100 crystals, our DFT code's and VASP's mean charges of an element differed by 0.01 e in the median, and by about 0.3 e at most, in perchlorates, where our DFT code's match a calculation with all the electrons."}, "notes": ["A Bader charge is not an oxidation state: in a salt it's usually smaller, and in an alloy it also counts how the atoms share the space.", "Our own script averages the atoms' charges, and gives any maximum of the density on a bond between two like atoms of a non-metal or metalloid to those atoms.", "The values leave out spin–orbit coupling.", "The remaining notes are on the crystal's structure and ground state.", "The ground state's band edges weren't searched for again with spin–orbit coupling, so its gap with that may be too wide. The ground state's two gaps alone don't show whether spin–orbit coupling has inverted the bands.", "In our tests on oxides of divalent Mn or Ni, the gap in r²SCAN with a U was mostly too narrow, by up to 1.8 eV.", "r²SCAN+U can choose the wrong magnetic order, or give one to a crystal that really has none."], "values": {"mean_charges_e": {"Bi": 2.58, "Ni": 1.39, "O": -1.09}, "mean_basin_volumes_Å3": {"Bi": 13.3, "Ni": 8.5, "O": 13.9}}, "structure": {"cell": {"a": 4.893, "b": 5.418, "c": 8.948}, "sites": [["Bi", "4e", 0, 0, 0.1867], ["Ni", "2c", 0, 0.5, 0], ["O", "4g", 0.1968, 0.178, 0], ["O", "8h", 0.2313, 0.6646, 0.1632]], "relaxed_in": "r²SCAN+U (U = 2.4 eV on Ni)", "starting_structure": "a calculated one from the Alexandria database"}, "ground_state": {"method": "r²SCAN+U", "program": "our DFT code", "energy_above_hull_meV_per_atom": 45, "magnetic_order": "antiferromagnetic"}, "notes_on_the_results": {"notes": ["The remaining notes are on the crystal's structure and ground state.", "Another structure of this formula, one from the Materials Project in space group P4_2/mnm, lies 32 meV per atom below the crystal."]}, "run_times": {"this_property": ["Our DFT code, r²SCAN+U single point with Bader charges (36 atoms, 192 k-points, spin-polarised): 2.5 min on 16 vCPUs (AMD EPYC)."]}}